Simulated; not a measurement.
{"series": "K on Al's site in different crystals", "what_changes": "the host, in order of its band gap", "about": "These values are gathered from the members' own records, and the series may have further members that aren't given here. A pair of members is compared in the methods that have both. The methods disagree on it if two put it in opposite orders, each by more than any stated margin, and it's otherwise too close to tell if one is within that margin. Signs are counted likewise. A percentage is null where the mean size is within the margin. Agreement between methods doesn't show that they're right.", "quantities": [{"quantity": "the donor level, at which it stops being positive, in eV below the conduction-band bottom", "methods_and_checks": ["Each member is one guest atom in a supercell at one k-point, corrected for the cell's size, and usually by a larger cell in r²SCAN, which in narrow gaps has four. With VASP its structures were searched for in PBEsol and relaxed in r²SCAN, with rVV10 where that is named. The hybrids HSE06 and DD-RSH-CAM, in our DFT code, start mainly from those and from each other's, and r²SCAN's levels are set against HSE06's band edges, so the three aren't independent. Spin–orbit coupling is left out. Where an element has several sites, members may be on different ones. A value that isn't settled is left out, and the members' own records have further doubts. On 104 measured levels r²SCAN was 14% of the gap off on average, which passed our mark. It missed on 3d metals on a site and in Ge. On 105 measured levels HSE06 was 13% of the gap off on average, which passed our mark. It missed on 3d metals on a site, on interstitials and in Ge. On 98 measured levels DD-RSH-CAM was 16% of the gap off on average, which passed our mark. It missed on 3d metals on a site, on interstitials, in Ge, on single acceptors, on interstitial hydrogen and on 3d metals. The tests of the method as it's run here weren't blind: the calculation, and our rules for which values count, were refined after results on those cases had been seen, though nothing was fitted to them. In earlier blind tests against measurement, all three passed our mark on hydrogen and missed it on single donors, and r²SCAN passed it on 3d metals and missed it on single acceptors. A level in the gap is never negative, so the tally of signs says nothing here."], "members": [{"member": "In3AlAs4 (P-43m)", "r²SCAN+rVV10": 0.93, "HSE06": 0.93, "DD-RSH-CAM": 0.98}, {"member": "GaAlSb2 (P-4m2)", "note": "None is counted, though there may be one, in each method."}, {"member": "Al2SbAs (P-4m2)", "r²SCAN+rVV10": 1.06, "HSE06": 0.96, "DD-RSH-CAM": 1.02}, {"member": "Ga7AlAs8 (F-43m)", "note": "None was found in r²SCAN and HSE06. None is counted, though there may be one, in DD-RSH-CAM. It has no larger supercell."}, {"member": "Al4Sb3As (P-43m)", "note": "It has no larger supercell."}, {"member": "Ga3AlAs4 (P-43m)", "r²SCAN": 1.49, "HSE06": 1.5, "DD-RSH-CAM": 1.66}, {"member": "Al8SbAs7 (F-43m)", "note": "A spread carrier makes it less sure in DD-RSH-CAM. None was found in HSE06. None is counted, though there may be one, in r²SCAN.", "DD-RSH-CAM": 1.74}, {"member": "AlSb (F-43m)", "note": "None was found in r²SCAN+rVV10. None is counted, though there may be one, in HSE06 and DD-RSH-CAM."}, {"member": "GaAlAs2 (P-4m2)", "note": "It isn't settled in r²SCAN. It was also given starting structures that our other runs suggested, which other members may have lacked.", "HSE06": 1.49, "DD-RSH-CAM": 1.61}, {"member": "AlAs (F-43m)", "note": "A spread carrier makes it less sure in DD-RSH-CAM. It isn't settled in HSE06.", "r²SCAN": 1.82, "DD-RSH-CAM": 1.71}, {"member": "InAl3As4 (P-43m)", "note": "None is counted, though there may be one, in r²SCAN. In HSE06 a state came from a start with a further trapped hole, which r²SCAN wasn't given.", "HSE06": 1.85, "DD-RSH-CAM": 1.88}, {"member": "Ga3AlP4 (P-43m)", "r²SCAN": 1.88, "HSE06": 2.0, "DD-RSH-CAM": 2.03}, {"member": "InAlP2 (P-4m2)", "note": "It is (+4/0) in each method. In HSE06 and DD-RSH-CAM a state came from a start with a further trapped hole, which r²SCAN wasn't given. It was also given starting structures that our other runs suggested, which other members may have lacked.", "r²SCAN": 1.79, "HSE06": 1.74, "DD-RSH-CAM": 1.77}, {"member": "AlP (F-43m)", "note": "It isn't settled in r²SCAN.", "HSE06": 1.6, "DD-RSH-CAM": 1.67}, {"member": "GaAl3P4 (P-43m)", "r²SCAN": 1.67, "HSE06": 1.81, "DD-RSH-CAM": 1.85}, {"member": "InAl7N8 (Cm)", "note": "None is counted, though there may be one, in r²SCAN. In HSE06 and DD-RSH-CAM a state came from a start with a further trapped hole, which r²SCAN wasn't given.", "HSE06": 3.66, "DD-RSH-CAM": 3.7}, {"member": "Al7BN8 (Cm)", "note": "It is (+2/−1) in DD-RSH-CAM. It isn't settled in r²SCAN and HSE06.", "DD-RSH-CAM": 3.89}, {"member": "LaAlO3 (R-3c)", "note": "It is (+3/0) in r²SCAN. It is (+4/0) in HSE06.", "r²SCAN": 4.68, "HSE06": 4.77, "DD-RSH-CAM": 4.94}, {"member": "GaAl7N8 (Cm)", "note": "None is counted, though there may be one, in r²SCAN. In HSE06 and DD-RSH-CAM a state came from a start with a further trapped hole, which r²SCAN wasn't given.", "HSE06": 4.26, "DD-RSH-CAM": 4.33}, {"member": "ScAl7N8 (Cm)", "note": "None is counted, though there may be one, in r²SCAN. In HSE06 and DD-RSH-CAM a state came from a start with a further trapped hole, which r²SCAN wasn't given.", "HSE06": 4.27, "DD-RSH-CAM": 4.3}, {"member": "AlN (P6_3mc)", "note": "None is counted, though there may be one, in r²SCAN. In HSE06 and DD-RSH-CAM a state came from a start with a further trapped hole, which r²SCAN wasn't given.", "HSE06": 4.46, "DD-RSH-CAM": 4.53}, {"member": "Y3Al5O12 (Ia-3d)", "note": "It is (+2/0) in DD-RSH-CAM. It isn't settled in r²SCAN and HSE06. It has no larger supercell. In HSE06 and DD-RSH-CAM a state came from a start with a further trapped hole, which r²SCAN wasn't given.", "DD-RSH-CAM": 5.98}, {"member": "MgAl2O4 (Fd-3m)", "note": "None is counted, though there may be one, in r²SCAN.", "HSE06": 6.39, "DD-RSH-CAM": 6.88}, {"member": "Al2O3 (R-3c)", "note": "None is counted, though there may be one, in r²SCAN. In HSE06 a state came from a start with a further trapped hole, which r²SCAN wasn't given.", "HSE06": 6.63, "DD-RSH-CAM": 7.39}]}, {"quantity": "the acceptor level, at which it turns negative, in eV above the valence-band top", "methods_and_checks": ["Each member is one guest atom in a supercell at one k-point, corrected for the cell's size, and usually by a larger cell in r²SCAN, which in narrow gaps has four. With VASP its structures were searched for in PBEsol and relaxed in r²SCAN, with rVV10 where that is named. The hybrids HSE06 and DD-RSH-CAM, in our DFT code, start mainly from those and from each other's, and r²SCAN's levels are set against HSE06's band edges, so the three aren't independent. Spin–orbit coupling is left out. Where an element has several sites, members may be on different ones. A value that isn't settled is left out, and the members' own records have further doubts. On 104 measured levels r²SCAN was 14% of the gap off on average, which passed our mark. It missed on 3d metals on a site and in Ge. On 105 measured levels HSE06 was 13% of the gap off on average, which passed our mark. It missed on 3d metals on a site, on interstitials and in Ge. On 98 measured levels DD-RSH-CAM was 16% of the gap off on average, which passed our mark. It missed on 3d metals on a site, on interstitials, in Ge, on single acceptors, on interstitial hydrogen and on 3d metals. The tests of the method as it's run here weren't blind: the calculation, and our rules for which values count, were refined after results on those cases had been seen, though nothing was fitted to them. In earlier blind tests against measurement, all three passed our mark on hydrogen and missed it on single donors, and r²SCAN passed it on 3d metals and missed it on single acceptors. A level in the gap is never negative, so the tally of signs says nothing here."], "members": [{"member": "In3AlAs4 (P-43m)", "note": "It isn't settled in r²SCAN+rVV10.", "HSE06": 0.52, "DD-RSH-CAM": 0.54}, {"member": "GaAlSb2 (P-4m2)", "note": "A spread carrier makes it less sure in HSE06 and DD-RSH-CAM. It isn't settled in r²SCAN+rVV10.", "HSE06": 0.32, "DD-RSH-CAM": 0.35}, {"member": "Al2SbAs (P-4m2)", "r²SCAN+rVV10": 0.7, "HSE06": 0.56, "DD-RSH-CAM": 0.62}, {"member": "Ga7AlAs8 (F-43m)", "note": "It isn't settled in r²SCAN. It has no larger supercell.", "HSE06": 0.71, "DD-RSH-CAM": 0.75}, {"member": "Al4Sb3As (P-43m)", "note": "It has no larger supercell.", "r²SCAN+rVV10": 0.51, "HSE06": 0.45, "DD-RSH-CAM": 0.47}, {"member": "Ga3AlAs4 (P-43m)", "note": "It isn't settled in r²SCAN.", "HSE06": 0.72, "DD-RSH-CAM": 0.77}, {"member": "Al8SbAs7 (F-43m)", "note": "A spread carrier makes it less sure in HSE06 and DD-RSH-CAM. It isn't settled in r²SCAN.", "HSE06": 0.57, "DD-RSH-CAM": 0.66}, {"member": "AlSb (F-43m)", "note": "It isn't settled in r²SCAN+rVV10.", "HSE06": 0.52, "DD-RSH-CAM": 0.57}, {"member": "GaAlAs2 (P-4m2)", "note": "It isn't settled in r²SCAN. It was also given starting structures that our other runs suggested, which other members may have lacked.", "HSE06": 0.64, "DD-RSH-CAM": 0.69}, {"member": "AlAs (F-43m)", "note": "It isn't settled in r²SCAN.", "HSE06": 0.86, "DD-RSH-CAM": 0.98}, {"member": "InAl3As4 (P-43m)", "note": "It isn't settled in r²SCAN. In HSE06 a state came from a start with a further trapped hole, which r²SCAN wasn't given.", "HSE06": 0.76, "DD-RSH-CAM": 0.81}, {"member": "Ga3AlP4 (P-43m)", "r²SCAN": 0.92, "HSE06": 0.9, "DD-RSH-CAM": 0.98}, {"member": "InAlP2 (P-4m2)", "note": "It isn't settled in r²SCAN. In HSE06 and DD-RSH-CAM a state came from a start with a further trapped hole, which r²SCAN wasn't given. It was also given starting structures that our other runs suggested, which other members may have lacked.", "HSE06": 0.73, "DD-RSH-CAM": 0.82}, {"member": "AlP (F-43m)", "note": "It isn't settled in r²SCAN.", "HSE06": 1.07}, {"member": "GaAl3P4 (P-43m)", "note": "It isn't settled in r²SCAN.", "HSE06": 1.06}, {"member": "InAl7N8 (Cm)", "note": "It isn't settled in r²SCAN. In HSE06 and DD-RSH-CAM a state came from a start with a further trapped hole, which r²SCAN wasn't given.", "HSE06": 1.35, "DD-RSH-CAM": 2.0}, {"member": "Al7BN8 (Cm)", "note": "It is (+2/−1) in DD-RSH-CAM. It isn't settled in r²SCAN and HSE06.", "DD-RSH-CAM": 2.0}, {"member": "LaAlO3 (R-3c)", "note": "It is (0/−2) in each method.", "r²SCAN": 1.57, "HSE06": 1.62, "DD-RSH-CAM": 2.35}, {"member": "GaAl7N8 (Cm)", "note": "It isn't settled in r²SCAN. In HSE06 and DD-RSH-CAM a state came from a start with a further trapped hole, which r²SCAN wasn't given.", "HSE06": 1.57, "DD-RSH-CAM": 2.25}, {"member": "ScAl7N8 (Cm)", "note": "It isn't settled in r²SCAN. In HSE06 and DD-RSH-CAM a state came from a start with a further trapped hole, which r²SCAN wasn't given.", "HSE06": 1.51, "DD-RSH-CAM": 2.17}, {"member": "AlN (P6_3mc)", "note": "It isn't settled in r²SCAN. In HSE06 and DD-RSH-CAM a state came from a start with a further trapped hole, which r²SCAN wasn't given.", "HSE06": 1.68, "DD-RSH-CAM": 2.41}, {"member": "Y3Al5O12 (Ia-3d)", "note": "It isn't settled in r²SCAN. It has no larger supercell. In HSE06 and DD-RSH-CAM a state came from a start with a further trapped hole, which r²SCAN wasn't given.", "DD-RSH-CAM": 2.45}, {"member": "MgAl2O4 (Fd-3m)", "note": "It isn't settled in r²SCAN.", "HSE06": 1.6, "DD-RSH-CAM": 3.23}, {"member": "Al2O3 (R-3c)", "note": "It isn't settled in r²SCAN. In HSE06 a state came from a start with a further trapped hole, which r²SCAN wasn't given.", "HSE06": 1.77, "DD-RSH-CAM": 3.37}]}, {"quantity": "formation energy from the elements at 0 K, with the Fermi level in mid-gap, in eV", "methods_and_checks": ["The guest comes from its element at 0 K, and any atom that it replaces returns to its own, so no compound limits their chemical potentials. The Fermi level is in the middle of HSE06's gap, and each method has its own lowest charge there. The elements have r²SCAN's structures and magnetic orders in each method, but for weak moments and moves worth under 0.05 eV, and any change that r²SCAN found in a larger supercell is added in each. Unless it's noted otherwise, the r²SCAN and rev-vdW-DF2 values are VASP's, shifted by our DFT code's difference from it on single points in r²SCAN. The HSE06 value comes from the same code and supercells as its levels, with no dispersion forces. The rev-vdW-DF2 value comes from single points in VASP on r²SCAN's structures and spins, at each charge within 0.5 eV of the lowest in r²SCAN. HSE06's and rev-vdW-DF2's formation energies haven't been checked against measurements."], "members": [{"member": "In3AlAs4 (P-43m)", "note": "The charge in mid-gap is −1 in r²SCAN+rVV10, 0 in HSE06.", "r²SCAN+rVV10": 2.84, "HSE06": 3.33}, {"member": "GaAlSb2 (P-4m2)", "note": "The charge in mid-gap is −2 in r²SCAN+rVV10, −1 in HSE06, −2 in rev-vdW-DF2.", "r²SCAN+rVV10": 2.56, "HSE06": 2.79, "rev-vdW-DF2": 2.27}, {"member": "Al2SbAs (P-4m2)", "note": "The charge in mid-gap is 0 in r²SCAN+rVV10, −1 in HSE06, −1 in rev-vdW-DF2.", "r²SCAN+rVV10": 2.67, "HSE06": 3.06, "rev-vdW-DF2": 2.6}, {"member": "Ga7AlAs8 (F-43m)", "note": "It has no larger supercell.", "r²SCAN": 3.52, "HSE06": 3.9}, {"member": "Al4Sb3As (P-43m)", "note": "It has no larger supercell.", "r²SCAN+rVV10": 2.36, "HSE06": 2.69, "rev-vdW-DF2": 2.33}, {"member": "Ga3AlAs4 (P-43m)", "note": "The charge in mid-gap is −1 in r²SCAN, −2 in HSE06.", "r²SCAN": 3.56, "HSE06": 3.93}, {"member": "Al8SbAs7 (F-43m)", "r²SCAN": 3.09, "HSE06": 3.38}, {"member": "AlSb (F-43m)", "r²SCAN+rVV10": 2.3, "HSE06": 2.57}, {"member": "GaAlAs2 (P-4m2)", "note": "It was also given starting structures that our other runs suggested, which other members may have lacked.", "r²SCAN": 3.57, "HSE06": 3.95}, {"member": "AlAs (F-43m)", "r²SCAN": 3.61, "HSE06": 3.81}, {"member": "InAl3As4 (P-43m)", "note": "The charge in mid-gap is −1 in r²SCAN, −2 in HSE06. In HSE06 a state came from a start with a further trapped hole, which r²SCAN wasn't given.", "r²SCAN": 3.1, "HSE06": 3.44}, {"member": "Ga3AlP4 (P-43m)", "r²SCAN": 4.63, "HSE06": 4.9, "rev-vdW-DF2": 4.36}, {"member": "InAlP2 (P-4m2)", "note": "The charge in mid-gap is −1 in r²SCAN, −2 in HSE06. In HSE06 and DD-RSH-CAM a state came from a start with a further trapped hole, which r²SCAN wasn't given. It was also given starting structures that our other runs suggested, which other members may have lacked.", "r²SCAN": 3.58, "HSE06": 3.83}, {"member": "AlP (F-43m)", "r²SCAN": 4.61, "HSE06": 4.92}, {"member": "GaAl3P4 (P-43m)", "r²SCAN": 4.69, "HSE06": 4.98}, {"member": "YAl3N4 (Cm)", "r²SCAN": 6.05, "rev-vdW-DF2": 5.75}, {"member": "InAl7N8 (Cm)", "note": "The charge in mid-gap is −1 in r²SCAN, −2 in HSE06. In HSE06 and DD-RSH-CAM a state came from a start with a further trapped hole, which r²SCAN wasn't given.", "r²SCAN": 7.74, "HSE06": 7.78}, {"member": "Al7BN8 (Cm)", "r²SCAN": 7.16, "rev-vdW-DF2": 7.04}, {"member": "LaAlO3 (R-3c)", "r²SCAN": 10.27, "HSE06": 10.07, "rev-vdW-DF2": 9.79}, {"member": "GaAl7N8 (Cm)", "note": "In HSE06 and DD-RSH-CAM a state came from a start with a further trapped hole, which r²SCAN wasn't given.", "r²SCAN": 8.29, "HSE06": 8.32, "rev-vdW-DF2": 7.98}, {"member": "ScAl7N8 (Cm)", "note": "In HSE06 and DD-RSH-CAM a state came from a start with a further trapped hole, which r²SCAN wasn't given.", "r²SCAN": 7.19, "HSE06": 7.28, "rev-vdW-DF2": 6.89}, {"member": "AlN (P6_3mc)", "note": "In HSE06 and DD-RSH-CAM a state came from a start with a further trapped hole, which r²SCAN wasn't given.", "r²SCAN": 8.06, "HSE06": 8.07, "rev-vdW-DF2": 7.73}, {"member": "Y3Al5O12 (Ia-3d)", "note": "It has no larger supercell. In HSE06 and DD-RSH-CAM a state came from a start with a further trapped hole, which r²SCAN wasn't given.", "r²SCAN": 8.44, "HSE06": 8.42, "rev-vdW-DF2": 8.08}, {"member": "MgAl2O4 (Fd-3m)", "r²SCAN": 8.34, "HSE06": 8.37, "rev-vdW-DF2": 8.1}, {"member": "Al2O3 (R-3c)", "note": "In HSE06 a state came from a start with a further trapped hole, which r²SCAN wasn't given.", "r²SCAN": 8.06, "HSE06": 8.01, "rev-vdW-DF2": 7.88}], "agreement": {"margin": 0.1, "all methods": {"on_each_member's_sign": {"agree": 25, "disagree": 0}, "on_each_pair's_order": {"agree": 182, "disagree": 0, "too_close_to_tell": 22}}, "r²SCAN against HSE06": {"on_each_member's_sign": {"agree": 18, "disagree": 0}, "on_each_pair's_order": {"agree": 135, "disagree": 0, "too_close_to_tell": 18}, "mean_difference": -0.167, "mean_absolute_difference_as_percent_of_the_mean_size": 3.3, "mean_absolute_difference_in_changes_between_members_as_percent_of_their_mean_size": 8.0}, "rev-vdW-DF2 against HSE06": {"on_each_member's_sign": {"agree": 11, "disagree": 0}, "on_each_pair's_order": {"agree": 49, "disagree": 0, "too_close_to_tell": 6}, "mean_difference": -0.361, "mean_absolute_difference_as_percent_of_the_mean_size": 5.5, "mean_absolute_difference_in_changes_between_members_as_percent_of_their_mean_size": 4.5}, "r²SCAN+rVV10 against HSE06": {"on_each_member's_sign": {"agree": 5, "disagree": 0}, "on_each_pair's_order": {"agree": 8, "disagree": 0, "too_close_to_tell": 2}, "mean_difference": -0.342, "mean_absolute_difference_as_percent_of_the_mean_size": 11.8, "mean_absolute_difference_in_changes_between_members_as_percent_of_their_mean_size": 33.9}}}]}